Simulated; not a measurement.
{"formula": "NpPuO4", "space_group": "R-3m", "property": "electric field gradients and quadrupole couplings", "method": {"name": "r²SCAN+U (U = 1 eV on Np and 1 eV on Pu)", "program": "dft", "known_error": "In our tests on 74 crystals, none a known magnet or with a U, 83 quadrupole couplings lay typically 10% from the measured ones, but small ones can be far off, and in four salts with nearly degenerate d orbitals Fe's Mössbauer splittings were mostly 1.6 to 3 times too large."}, "notes": ["The gradients are for atoms at rest. Vzz is the tensor's principal value of largest size. A coupling is the size of eQVzz/h, for the isotope's tabulated quadrupole moment Q (Stone, IAEA, INDC(NDS)-0833, 2021). A site's number counts its element's sites in the structure's order.", "Spin–orbit coupling is left out, which can move the gradients at and beside Np and Pu. In our tests it moved some heavy elements' by next to nothing, and Bi's in Bi₂Se₃ by over half.", "The gradients are those of the magnetic state, whose order, uneven filling of the orbitals or slight distortion can give a site a gradient or an asymmetry that the structure's symmetry forbids. Where it makes a site's atoms differ, the largest is given. An NQR line leaves out the hyperfine field of that order, which would split it.", "The remaining notes are on the crystal's structure and ground state.", "The ground state's moments on neptunium and plutonium are the spins alone, without the orbital moments that spin–orbit coupling brings. The real moments on neptunium and plutonium, and their order, may be quite different, or they may vanish.", "r²SCAN+U can choose the wrong magnetic order, or give one to a crystal that really has none."], "caution": "The crystal's structure or ground state is in some doubt; see the notes after the results.", "structure": {"cell": {"a": 3.814, "c": 18.981}, "sites": [["Np", "3a", 0, 0, 0], ["Pu", "3b", 0, 0, 0.5], ["O", "6c", 0, 0, 0.1261], ["O", "6c", 0, 0, 0.3747]], "relaxed_in": "r²SCAN+U (U = 1 eV on Np and 1 eV on Pu)", "starting_structure": "a calculated one from the Alexandria database"}, "values": {"sites": {"Np": {"Vzz_1e21_V_per_m2": null}, "Pu": {"Vzz_1e21_V_per_m2": null}, "O1": {"Vzz_1e21_V_per_m2": 0.045, "asymmetry": 0.0, "Vzz_axis": "along c (towards a neighbouring Np)", "isotope": "17O", "quadrupole_coupling_size_MHz": 0.028, "highest_NQR_line_MHz": 0.008}, "O2": {"Vzz_1e21_V_per_m2": -0.5, "asymmetry": 0.0, "Vzz_axis": "along c (towards a neighbouring Pu)", "isotope": "17O", "quadrupole_coupling_size_MHz": 0.307, "highest_NQR_line_MHz": 0.092}}}, "ground_state": {"method": "r²SCAN+U", "program": "dft", "energy_above_hull_meV_per_atom": 0, "magnetic_order": "ferromagnetic"}, "notes_on_the_results": {"notes": ["In 10²¹ V/m², Vzz comes out as +11.0 (asymmetry 0.00) at Np and +12.7 (asymmetry 0.00) at Pu. That isn't given as a value, since the f shell may be partly filled, and this calculation can't be relied on for which of its orbitals are filled.", "By Löwdin's projections, O1's p orbital along the axis of Vzz holds 1.61 electrons, and the two across it 1.61 each on average; O2's p orbital along the axis of Vzz holds 1.63 electrons, and the two across it 1.60 each on average. These counts move charge from anions to cations, so they compare only between sites with like neighbours, and to about 0.03 electron. In our tests an imbalance of under 0.2 electron followed the gradient poorly.", "The remaining notes are on the crystal's structure and ground state.", "The electrons with a U may settle in several states, and this is the lowest that a search found in this cell."]}, "run_times": {"this_property": ["r²SCAN+U single point with electric field gradients (6 atoms, 512 k-points, spin-polarised): 45 s on 4 vCPUs (AMD EPYC).", "r²SCAN+U single point (6 atoms, 512 k-points, spin-polarised): 44 s on 4 vCPUs (AMD EPYC).", "Together these used 5.9 vCPU-minutes."]}}